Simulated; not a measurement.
{"formula": "BaSn", "space_group": "Cmcm", "property": "electron–phonon coupling and superconductivity", "method": {"name": "Harmonic phonons and their coupling to the electrons by linear response in PBEsol, with spin–orbit coupling, and then the isotropic Eliashberg equations, with an assumed μ* of 0.13, the conventional value (arXiv:cond-mat/9604124), which we take at the phonons' root mean square energy", "program": "dft", "known_error": "In our tests on 11 heavy superconductors it gave 0.4 to 3.4 times the measured transition temperatures, and typically 0.8 times."}, "notes": ["The mesh of phonons stands for a supercell 13 Å wide. The electrons' smearing of 0.4 eV, with which the phonons were calculated, can hide a weak charge-density wave. For the sums over the Fermi surface, the phonons and their coupling were interpolated onto a much denser mesh.", "A transition temperature of zero means that none was found down to 0.1 K.", "It's in PBEsol since the DFT code's linear response in r²SCAN doesn't take spin–orbit coupling."], "caution": "Some of these results are doubtful; see the notes after them.", "structure": {"cell": {"a": 5.374, "b": 12.63, "c": 4.708}, "sites": [["Ba", "4c", 0, 0.1344, 0.25], ["Sn", "4c", 0, 0.4274, 0.25]], "relaxed_in": "r²SCAN", "starting_structure": "a measured one from the Crystallography Open Database"}, "values": {"electron_phonon_coupling_lambda": 0.19, "lambda_by_the_element_that_moves": {"Ba": 0.1, "Sn": 0.09}, "three_lowest_branches_share_of_lambda_percent": 33, "most_strongly_coupled_share_of_the_zone_that_gives_half_of_lambda_percent": 19, "superconducting_temperature_K": 0.0, "superconducting_temperature_at_other_mu_star_K": {"0.10": 0, "0.16": 0}, "superconducting_temperature_anisotropic_K": 0.0, "sommerfeld_coefficient_with_phonon_enhancement_mJ_per_K2_per_mol_of_formula_units": 1.9, "states_of_both_spins_at_fermi_level_per_eV_per_atom": 0.34, "plasma_energy_eV": 1.8, "root_mean_square_fermi_speed_1e6_m_per_s": 0.38, "coupling_weighted_logarithmic_mean_phonon_energy_meV": 8.1, "coupling_weighted_root_mean_square_phonon_energy_meV": 9.9, "lambda_times_mean_square_phonon_energy_meV2": 18, "phonon_energy_below_which_half_of_lambda_lies_meV": 8.6, "highest_phonon_energy_meV": 18}, "ground_state": {"method": "r²SCAN", "program": "dft", "energy_above_hull_meV_per_atom": 0, "magnetic_order": "none"}, "notes_on_the_results": {"notes": ["The values aren't for the structure given, but for the one to which it relaxes again in PBEsol without spin–orbit coupling, where its volume is 4.6% smaller.", "With an eighth of the points on the mesh for the Fermi surface, λ comes out 5% lower. The full mesh's density of states is within 3% of the converged one. The phonons' own mesh wasn't refined. The phonons were calculated directly at none of the wavevectors that would double the primitive cell, so an instability there could be missed."]}, "run_times": {"this_property": ["PBEsol single point (4 atoms, 75 k-points): 4 s on 4 vCPUs (AMD EPYC).", "PBEsol relaxation (4 atoms, 216 k-points, 7 steps): 12 s on 4 vCPUs (AMD EPYC).", "PBEsol relaxation (4 atoms, 1,408 k-points, 6 steps): 15 s on 16 vCPUs (AMD EPYC).", "PBEsol+SOC DFPT electron–phonon coupling with its ground state, Boltzmann resistivity and Eliashberg equations (4 atoms, 405 k-points, 15-point q-mesh, 7,680-point fine k- and q-mesh): 60 min on 60 vCPUs (AMD EPYC).", "Together these used 60 vCPU-hours."]}}